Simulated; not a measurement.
{"formula": "YAu", "space_group": "Pnma", "property": "orbital make-up of the electronic states", "method": {"name": "r²SCAN, with Löwdin's projections of the states", "program": "our DFT code", "known_error": "In our tests on 61 crystals, our DFT code and VASP agreed within 0.05 eV on a centre and 1 point on a share nine times in ten, but another choice of orbitals often changes a share by 10 to 60% of itself, and typically moves a centre by 0.1 eV, or by 0.3 for an early metal's d and 0.7 for a metal's p."}, "notes": ["Our DFT code projects the states on free atoms' orbitals, made orthogonal by Löwdin's method, and our own script averages over energy, so counts and shares are approximate.", "A shell's centre is the mean energy of the middle 80% of its filled states, over all its element's atoms, and its marks are the means around their 10% and 90% points. Its count includes its share of the bonds, so a formally empty shell has one too.", "Energies are from the Fermi level, and states are counted down to −12 eV, or −17 for Y 4d. A shell may have gaps between its marks, so its centre is a mean and needn't be a level. Weight in a distant band can pull a mark far out, and the centre too.", "Densities of states are of both spins, and are converged to about 5%, except beside narrow peaks and in dips. Those at the Fermi level are averaged over about 0.1 eV, so beside a steep edge they take in its tail.", "The rest of the states lies in shells that aren't named, such as most elements' outer s, or in no orbital, as between the atoms. Most metals' empty p shells aren't projected on, so their neighbours' counts and shares take in part of that weight.", "The d shell of Y is wide enough to take in part of the neighbours' states, so its weight in the filled states and at the Fermi level can be too high.", "These states are calculated without spin–orbit coupling, which would split Au 5d."], "structure": {"cell": {"a": 7.189, "b": 4.7, "c": 5.638}, "sites": [["Y", "4c", 0.1872, 0.25, 0.1509], ["Au", "4c", 0.0397, 0.25, 0.6558]], "relaxed_in": "r²SCAN", "starting_structure": "a calculated one from the Alexandria database"}, "values": {"filled_shells": {"Y 4d": {"electrons_per_atom": 2.1, "centre_eV": -2.41, "lower_mark_eV": -5.9, "upper_mark_eV": -0.2}, "Au 5d": {"electrons_per_atom": 9.6, "centre_eV": -5.21, "lower_mark_eV": -6.0, "upper_mark_eV": -4.3}}, "states_at_the_fermi_level_per_eV_per_atom": 0.85, "mean_states_per_eV_per_atom_in_ranges_from_the_fermi_level": {"−1.5 to 0 eV": 0.54, "−0.3 to 0 eV": 0.66, "0 to 0.3 eV": 0.9, "0 to 1.5 eV": 0.86}, "shares_at_the_fermi_level_percent": {"Y 4d": 62, "Au 5d": 3, "the rest": 35}, "states_at_the_fermi_level_per_eV_per_atom_of_its_element": {"Y 4d": 1.05, "Au 5d": 0.056}}, "ground_state": {"method": "r²SCAN", "program": "our DFT code", "energy_above_hull_meV_per_atom": 10, "magnetic_order": "none"}, "notes_on_the_results": {"notes": ["Within 1.5 eV of the Fermi level the density of states, per eV and atom and averaged over about 0.1 eV, is highest (1.37) at +1.25 eV. Within 1.5 eV of the Fermi level it is lowest (0.32) at the lower end of that range.", "The remaining notes are on the crystal's structure and ground state.", "The crystal lies 10 meV per atom above another structure of this formula, one from the Materials Project in space group Cmcm."]}, "run_times": {"this_property": ["Our DFT code, r²SCAN single point with density of states (8 atoms, 280 k-points, 1,512-point k-mesh for the density of states): 21 s on 16 vCPUs (AMD EPYC)."]}}